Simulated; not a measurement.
{"material": "amorphous SiO₂/largely crystalline HfO₂ with an oxide layer of Sn", "family": "dipole layers between amorphous silica and largely crystalline hafnia", "design": {"dopant": "Sn", "codopant": null, "share": 50}, "added_cations_1e14_per_cm2": {"Sn": 7.26}, "method": "Learned potentials made this structure. NEP89 quenched the two films, and PET-MAD relaxed them, and then, with every mass set to 25 u, melted the middle of the stack at 5000 K, held it at 3200 K for 4.5 ps, cooled it to 1400 K in 9 ps and then to 100 K, and relaxed it. r²SCAN at 500 eV (PAW, Γ point, dipole correction) then relaxed it for up to 12 steps, towards 0.12 eV/Å. Atoms tagged 0 stayed where the potentials put them, and those tagged 2 moved as one body. The undoped stacks' and crystalline oxides' values were calculated beforehand in the DFT code, with the same PAW files. A threshold shift is the vacuum step of a blank, which is the same stack with a layer of HfO₂, less this stack's.", "check_against_measurements": "This method missed its check: for six elements, differences between mean shifts were 0.32 V off, where 0.25 was allowed and predicting no change gives 0.44. That supports a large change's direction, and not its size. The other quantities are unchecked. No measured shift was compared for Sn.", "limits": "There is no silicon channel, gate metal or fixed charge, and the layer was put at the interface by hand. The potentials have no explicit long-range electrostatics. PET-MAD's energies favour large dipoles more than r²SCAN's do, so it probably exaggerates differences between layers. The slab's free faces can set its gap. The melt's height is fixed by an assumed volume for each oxide, which the added thickness mostly repeats.", "note": "This is one small glass. Its step scatters from glass to glass by 0.6 to 1.2 V, depending on the layer, so only the mean of many is a prediction. A state's shares are as the DFT code divides it among the atoms, and another division would give other shares.", "zero_of_the_shifts": "The blank only adds HfO₂ to HfO₂, which should shift nothing, yet its vacuum step lies 0.26 ± 0.05 V from that of the stack with no layer, for an unknown cause. So the zero of these shifts is unsure by about that much, and those from the blank were mostly more negative than the measured ones. This layer's mean shift is negative from the blank and positive from the stack with no layer, so the calculation doesn't show which way it moves a threshold.", "threshold_shift_of_all_cells_V": {"mean": -0.005, "standard_error": 0.066, "cells": 121, "mean_from_the_stack_with_no_layer": 0.246}, "r2SCAN": {"vacuum_step_hafnia_less_silica_eV": -1.19, "slab_gap_eV": 2.794, "highest_filled_state_shares": {"O": 0.95, "Si": 0.0, "Hf": 0.04, "Sn": 0.01}, "lowest_empty_state_shares": {"O": 0.58, "Si": 0.03, "Hf": 0.05, "Sn": 0.34}, "threshold_shift_V": 0.456, "largest_force_left_eV_per_angstrom": 0.302, "dopants": {"Sn": {"effective_coordination_number": 5.07, "oxygen_bond_angstrom": 2.032, "share_of_its_oxygens_on_Si": 0.38, "share_of_its_oxygens_on_Hf": 0.59}}, "Si_O_Si_bridges": 42, "oxygens_on_one_Si": 12, "O_O_bonds": 0}, "structure_from_the_learned_potentials": {"cell_angstrom": [10.5, 10.5, 29.0], "elements": "O O Si O O O O O O O Si O O O Si Si O O Si Si O O Si Si O O Si O Si Si O Si Si Si Si Si O Si Si O Si O Si O O O O O Si O O O O O O Si O O O O O O O Si O O Si O O O O O O Hf Hf Hf O O O Hf O O O O O Hf O O O Hf Hf Hf O O O Hf O O O O O Hf O O O O O O O Hf O O O O Hf O Hf O O Hf Hf O O O Hf O O O O O Hf O Hf Hf Hf Hf O Hf O O O Hf O Hf O O O O O Sn O O Sn O O O Sn O O O Sn Sn O O Sn Sn O Sn", "tags": "101000101101001011110110100000111000111111111010111100001000001000010111221122212111221111121222212112122121221211111212211122222221111211122221111111111111111111111111", "positions_angstrom": [[8.697, 8.728, 9.981], [10.096, 2.97, 5.973], [2.211, 10.042, 10.788], [10.276, 7.886, 8.096], [8.275, 9.634, 7.452], [0.673, 5.413, 7.214], [8.891, 5.218, 10.18], [6.567, 9.819, 5.308], [0.812, 6.341, 9.67], [2.508, 8.493, 11.11], [7.968, 6.648, 6.322], [8.642, 4.855, 14.1], [10.433, 0.871, 7.517], [6.603, 4.826, 8.314], [6.061, 8.097, 12.984], [10.237, 1.318, 5.962], [1.914, 1.755, 16.079], [1.041, 10.475, 14.506], [7.686, 1.954, 11.452], [2.627, 4.694, 11.423], [8.426, 7.992, 5.466], [3.367, 0.618, 10.35], [8.84, 3.259, 14.064], [3.906, 7.888, 7.872], [3.329, 5.995, 10.674], [9.047, 0.356, 5.338], [1.273, 0.52, 8.348], [5.052, 3.951, 6.492], [8.095, 9.594, 5.84], [8.754, 8.41, 8.404], [5.576, 3.648, 12.854], [3.77, 7.551, 10.78], [3.213, 2.128, 9.661], [2.573, 0.771, 5.808], [4.541, 2.48, 6.943], [5.128, 10.182, 5.973], [1.533, 10.431, 12.196], [0.652, 9.514, 13.231], [8.504, 9.476, 11.413], [7.258, 8.75, 12.118], [10.365, 5.66, 10.811], [3.435, 7.327, 17.112], [5.158, 2.118, 13.098], [3.21, 3.355, 10.701], [3.084, 4.849, 12.971], [2.347, 10.496, 7.244], [6.262, 1.426, 12.124], [4.578, 6.407, 7.723], [8.1, 4.172, 9.18], [8.641, 2.675, 12.542], [9.96, 6.588, 12.078], [7.557, 2.932, 10.116], [7.896, 7.128, 7.891], [5.435, 1.147, 6.655], [3.135, 2.264, 6.147], [9.962, 4.317, 6.935], [8.34, 0.537, 11.014], [4.354, 2.448, 8.549], [2.32, 7.533, 7.633], [6.473, 6.124, 5.964], [8.878, 5.3, 6.212], [1.109, 0.936, 5.127], [4.278, 8.245, 9.397], [0.96, 6.769, 8.108], [9.624, 3.639, 8.382], [4.681, 8.892, 6.858], [5.628, 5.337, 7.115], [1.777, 1.971, 8.919], [3.78, 10.468, 5.049], [3.61, 1.609, 12.824], [2.701, 4.353, 16.751], [1.106, 10.017, 9.584], [5.7, 5.829, 21.941], [6.955, 2.327, 23.522], [0.053, 9.264, 19.741], [5.922, 2.213, 19.771], [8.424, 5.831, 22.127], [5.701, 2.328, 21.94], [5.663, 0.578, 23.897], [8.584, 4.295, 18.38], [5.662, 7.584, 23.896], [4.356, 7.824, 20.22], [1.519, 7.662, 19.71], [3.416, 9.842, 15.628], [0.408, 4.08, 23.888], [9.54, 7.58, 22.415], [1.669, 9.938, 18.626], [0.847, 5.669, 15.212], [4.592, 3.896, 20.316], [5.918, 9.347, 19.821], [3.059, 8.453, 18.688], [6.958, 9.326, 23.522], [8.999, 9.076, 18.274], [3.176, 2.33, 22.136], [5.704, 9.325, 21.939], [9.538, 4.08, 22.414], [0.409, 0.579, 23.889], [4.673, 5.514, 18.409], [8.425, 9.329, 22.128], [1.96, 4.898, 19.536], [9.38, 10.467, 16.014], [4.288, 7.582, 22.426], [2.232, 2.222, 19.171], [8.105, 7.578, 23.945], [2.85, 4.08, 23.948], [7.208, 5.631, 17.562], [5.662, 4.082, 23.897], [4.034, 6.6, 14.918], [8.103, 4.08, 23.941], [1.7, 9.328, 23.522], [9.776, 4.066, 20.159], [0.408, 7.58, 23.889], [8.963, 7.496, 15.429], [1.096, 8.442, 16.609], [5.986, 5.783, 19.858], [10.241, 1.059, 18.093], [0.388, 2.292, 19.6], [0.451, 5.824, 21.932], [6.545, 0.52, 16.546], [1.702, 5.827, 23.521], [6.957, 5.83, 23.522], [6.39, 7.876, 16.608], [4.773, 0.62, 20.334], [5.004, 1.762, 14.754], [9.539, 0.58, 22.416], [3.173, 9.332, 22.136], [2.849, 0.58, 23.951], [3.174, 5.831, 22.135], [0.448, 2.328, 21.934], [8.105, 0.578, 23.944], [4.289, 0.58, 22.428], [9.627, 7.58, 20.4], [0.412, 5.992, 19.842], [2.108, 7.246, 15.465], [5.197, 6.199, 16.64], [4.29, 4.082, 22.425], [6.878, 7.548, 19.489], [3.3, 3.81, 18.61], [9.668, 6.089, 18.187], [0.45, 9.325, 21.934], [8.421, 2.329, 22.128], [1.702, 2.329, 23.52], [2.848, 7.58, 23.95], [0.735, 10.436, 16.618], [5.031, 2.614, 17.956], [4.811, 9.455, 18.128], [1.078, 8.017, 13.796], [5.509, 4.484, 15.595], [10.366, 2.949, 14.588], [5.353, 9.527, 16.052], [9.704, 9.379, 12.535], [7.721, 2.569, 14.989], [2.907, 0.948, 14.535], [6.392, 6.593, 13.532], [5.653, 9.163, 14.119], [7.146, 0.481, 19.328], [6.184, 2.596, 16.22], [4.83, 7.777, 11.954], [7.13, 4.12, 19.841], [9.944, 0.588, 20.402], [9.798, 6.422, 14.033], [8.323, 0.527, 17.596], [10.406, 3.545, 17.725], [0.989, 4.584, 11.372], [4.915, 5.258, 13.698], [1.0, 3.668, 16.034], [7.694, 2.569, 17.731], [8.346, 7.398, 17.31]]}, "structure_after_r2SCAN": {"cell_angstrom": [10.5, 10.5, 29.0], "elements": "O O Si O O O O O O O Si O O O Si Si O O Si Si O O Si Si O O Si O Si Si O Si Si Si Si Si O Si Si O Si O Si O O O O O Si O O O O O O Si O O O O O O O Si O O Si O O O O O O Hf Hf Hf O O O Hf O O O O O Hf O O O Hf Hf Hf O O O Hf O O O O O Hf O O O O O O O Hf O O O O Hf O Hf O O Hf Hf O O O Hf O O O O O Hf O Hf Hf Hf Hf O Hf O O O Hf O Hf O O O O O Sn O O Sn O O O Sn O O O Sn Sn O O Sn Sn O Sn", "tags": "101000101101001011110110100000111000111111111010111100001000001000010111221122212111221111121222212112122121221211111212211122222221111211122221111111111111111111111111", "positions_angstrom": [[8.65, 8.829, 9.963], [10.096, 2.97, 5.973], [2.291, 10.175, 10.788], [10.276, 7.886, 8.096], [8.275, 9.634, 7.452], [0.673, 5.413, 7.214], [8.844, 5.321, 10.112], [6.567, 9.819, 5.308], [0.845, 6.33, 9.648], [2.793, 8.764, 11.39], [7.968, 6.648, 6.322], [8.452, 5.343, 13.549], [10.433, 0.871, 7.517], [6.603, 4.826, 8.314], [5.979, 8.365, 13.047], [10.237, 1.318, 5.962], [1.745, 2.49, 15.796], [0.932, 11.027, 14.288], [7.608, 2.121, 11.366], [2.428, 4.747, 11.451], [8.426, 7.992, 5.466], [3.42, 0.743, 10.316], [8.675, 3.759, 13.779], [3.906, 7.888, 7.872], [3.157, 6.126, 10.87], [9.047, 0.356, 5.338], [1.273, 0.52, 8.348], [5.052, 3.951, 6.492], [8.095, 9.594, 5.84], [8.754, 8.41, 8.404], [5.479, 4.124, 12.466], [3.779, 7.61, 10.855], [3.166, 2.226, 9.623], [2.573, 0.771, 5.808], [4.541, 2.48, 6.943], [5.128, 10.182, 5.973], [1.412, 10.721, 12.01], [0.587, 9.899, 13.145], [8.432, 9.612, 11.376], [7.237, 8.833, 12.152], [10.287, 5.794, 10.768], [3.641, 8.141, 16.574], [5.043, 2.605, 12.852], [3.034, 3.554, 10.526], [2.889, 4.726, 13.01], [2.347, 10.496, 7.244], [6.162, 1.763, 12.052], [4.578, 6.407, 7.723], [8.089, 4.233, 9.125], [8.564, 2.92, 12.381], [9.984, 6.953, 11.85], [7.507, 2.993, 9.989], [7.896, 7.128, 7.891], [5.435, 1.147, 6.655], [3.135, 2.264, 6.147], [9.962, 4.317, 6.935], [8.17, 0.652, 10.989], [4.354, 2.448, 8.549], [2.32, 7.533, 7.633], [6.473, 6.124, 5.964], [8.878, 5.3, 6.212], [1.109, 0.936, 5.127], [4.223, 8.225, 9.422], [0.96, 6.769, 8.108], [9.624, 3.639, 8.382], [4.681, 8.892, 6.858], [5.628, 5.337, 7.115], [1.732, 1.98, 8.908], [3.78, 10.468, 5.049], [3.541, 1.98, 12.544], [2.343, 5.391, 16.403], [1.26, 9.934, 9.535], [5.58, 6.669, 21.595], [6.835, 3.167, 23.177], [-0.015, 10.094, 19.461], [5.825, 3.034, 19.42], [8.303, 6.671, 21.782], [5.581, 3.167, 21.595], [5.543, 1.418, 23.552], [8.4, 5.121, 18.055], [5.541, 8.424, 23.551], [4.312, 8.492, 19.839], [1.448, 8.544, 19.446], [3.277, 10.707, 15.473], [0.288, 4.919, 23.543], [9.419, 8.419, 22.07], [1.564, 10.784, 18.283], [0.476, 6.153, 14.916], [4.424, 4.764, 19.946], [5.732, 10.145, 19.478], [2.828, 9.194, 18.13], [6.837, 10.166, 23.177], [9.046, 9.87, 17.909], [3.055, 3.17, 21.791], [5.584, 10.164, 21.593], [9.418, 4.919, 22.069], [0.289, 1.418, 23.544], [4.694, 6.245, 17.874], [8.305, 10.168, 21.783], [1.969, 5.964, 19.087], [9.258, 11.142, 15.691], [4.167, 8.422, 22.081], [2.057, 3.194, 18.806], [7.985, 8.417, 23.6], [2.73, 4.919, 23.603], [7.197, 6.365, 16.958], [5.542, 4.921, 23.552], [3.713, 7.017, 14.453], [7.982, 4.919, 23.595], [1.58, 10.168, 23.176], [9.683, 4.913, 19.833], [0.288, 8.419, 23.544], [8.875, 8.171, 15.134], [1.277, 8.984, 16.557], [5.724, 6.705, 19.494], [10.136, 1.848, 17.703], [0.22, 3.116, 19.238], [0.331, 6.663, 21.587], [6.414, 1.199, 16.237], [1.581, 6.667, 23.175], [6.837, 6.669, 23.176], [6.364, 8.728, 16.308], [4.675, 1.451, 19.996], [4.814, 2.426, 14.506], [9.418, 1.42, 22.071], [3.053, 10.172, 21.791], [2.729, 1.42, 23.606], [3.054, 6.671, 21.789], [0.328, 3.167, 21.589], [7.984, 1.418, 23.598], [4.169, 1.42, 22.082], [9.53, 8.42, 20.059], [0.313, 6.838, 19.519], [1.984, 7.483, 15.367], [5.283, 6.954, 16.064], [4.17, 4.921, 22.08], [6.806, 8.357, 18.988], [3.201, 4.728, 18.223], [9.535, 6.896, 17.905], [0.33, 10.164, 21.589], [8.301, 3.168, 21.782], [1.582, 3.168, 23.175], [2.727, 8.419, 23.604], [0.598, 11.053, 16.36], [4.834, 3.34, 17.671], [4.583, 10.256, 17.843], [1.031, 8.461, 13.775], [5.216, 5.006, 15.345], [10.163, 3.486, 14.364], [5.15, 10.233, 15.79], [9.624, 9.621, 12.498], [7.534, 3.213, 14.762], [2.726, 1.654, 14.278], [6.223, 7.05, 13.998], [5.333, 9.591, 13.853], [7.015, 1.207, 18.977], [5.999, 3.24, 15.975], [4.998, 7.517, 11.95], [6.956, 5.046, 19.479], [9.798, 1.42, 20.047], [9.536, 6.96, 13.766], [8.216, 1.281, 17.264], [10.198, 4.316, 17.439], [0.794, 4.677, 11.438], [4.688, 5.618, 13.433], [0.769, 4.302, 15.754], [7.498, 3.306, 17.525], [8.232, 8.203, 17.038]]}, "run_times": ["melt and quench of 2 cells with the learned potential PET-MAD, 64 runs (168 atoms): 2,210 to 6,397 s each on 4 vCPUs (AMD EPYC, Intel Xeon).", "r²SCAN relaxation, 126 runs (168 atoms): 108 to 1,826 s each on 16 vCPUs (AMD EPYC, Intel Xeon).", "HSE06 single point, 4 runs (168 atoms): 455 to 894 s each on 16 vCPUs (AMD EPYC, Intel Xeon)."]}